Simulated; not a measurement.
{"material": "amorphous SiO₂/largely crystalline HfO₂ with an oxide layer of 75% Al and 25% Zr", "family": "dipole layers between amorphous silica and largely crystalline hafnia", "design": {"dopant": "Al", "codopant": "Zr", "share": 25}, "added_cations_1e14_per_cm2": {"Al": 5.44, "Zr": 1.81}, "method": "Learned potentials made this structure. NEP89 quenched the two films, and PET-MAD relaxed them, and then, with every mass set to 25 u, melted the middle of the stack at 5000 K, held it at 3200 K for 4.5 ps, cooled it to 1400 K in 9 ps and then to 100 K, and relaxed it. r²SCAN at 500 eV (PAW, Γ point, dipole correction) then relaxed it for up to 12 steps, towards 0.12 eV/Å. Atoms tagged 0 stayed where the potentials put them, and those tagged 2 moved as one body. The undoped stacks' and crystalline oxides' values were calculated beforehand in the DFT code, with the same PAW files. A threshold shift is the vacuum step of a blank, which is the same stack with a layer of HfO₂, less this stack's.", "check_against_measurements": "This method missed its check: for six elements, differences between mean shifts were 0.32 V off, where 0.25 was allowed and predicting no change gives 0.44. That supports a large change's direction, and not its size. The other quantities are unchecked. Measured with Al alone, in other stacks: +40 mV for each 10¹⁴/cm² (Suarez-Segovia et al., IEEE Electron Device Letters), and +0.12 V for 0.56 nm of its oxide (Zheng et al., IEEE Transactions on Electron Devices, 2022). No measured shift was compared for Zr.", "limits": "There is no silicon channel, gate metal or fixed charge, and the layer was put at the interface by hand. The potentials have no explicit long-range electrostatics. PET-MAD's energies favour large dipoles more than r²SCAN's do, so it probably exaggerates differences between layers. The slab's free faces can set its gap. The melt's height is fixed by an assumed volume for each oxide, which the added thickness mostly repeats.", "note": "This is one small glass. Its step scatters from glass to glass by 0.6 to 1.2 V, depending on the layer, so only the mean of many is a prediction. A state's shares are as the DFT code divides it among the atoms, and another division would give other shares.", "zero_of_the_shifts": "The blank only adds HfO₂ to HfO₂, which should shift nothing, yet its vacuum step lies 0.26 ± 0.05 V from that of the stack with no layer, for an unknown cause. So the zero of these shifts is unsure by about that much, and those from the blank were mostly more negative than the measured ones.", "threshold_shift_of_all_cells_V": {"mean": 0.137, "standard_error": 0.077, "cells": 126, "mean_from_the_stack_with_no_layer": 0.397}, "r2SCAN": {"vacuum_step_hafnia_less_silica_eV": -0.601, "slab_gap_eV": 4.412, "highest_filled_state_shares": {"O": 0.96, "Si": 0.0, "Hf": 0.03, "Al": 0.0, "Zr": 0.0}, "lowest_empty_state_shares": {"O": 0.37, "Si": 0.0, "Hf": 0.63, "Al": 0.0, "Zr": 0.0}, "threshold_shift_V": 0.147, "largest_force_left_eV_per_angstrom": 0.208, "dopants": {"Al": {"effective_coordination_number": 4.16, "oxygen_bond_angstrom": 1.774, "share_of_its_oxygens_on_Si": 0.5, "share_of_its_oxygens_on_Hf": 0.59}, "Zr": {"effective_coordination_number": 4.77, "oxygen_bond_angstrom": 2.027, "share_of_its_oxygens_on_Si": 0.73, "share_of_its_oxygens_on_Hf": 0.27}}, "Si_O_Si_bridges": 37, "oxygens_on_one_Si": 22, "O_O_bonds": 0}, "structure_from_the_learned_potentials": {"cell_angstrom": [10.5, 10.5, 29.0], "elements": "O O Si Si Si O O O Si O O Si O O Si O Si O Si Si O O O O O Si O Si O O O O Si O Si Si O O Si O O O O Si O O O O O O Si O O Si O O O O O O Si O Si O Si Si O O O Si Si O O O O O O O Hf O O Hf O Hf O Hf Hf O Hf O Hf Hf O O Hf O O O Hf O O O O O O Hf O O Hf O O Hf O O Hf O Hf O Hf O Hf Hf Hf O Hf O Hf O O O Hf O O O O O O O O O Hf O O Hf O O O O O Al O O O O Al O Al Al Zr O O Zr O Al Al", "tags": "111000111001100110111010000111100000001000100111101011110011111010111000221111211121221112211211222122211221112111112111122122111212121122111112111111111111111111111", "positions_angstrom": [[7.289, 7.246, 14.902], [8.376, 9.054, 10.838], [0.528, 6.379, 11.106], [5.177, 0.056, 7.01], [10.236, 8.836, 7.396], [8.065, 0.122, 8.709], [8.83, 5.398, 16.327], [1.825, 2.2, 10.492], [6.263, 0.99, 12.945], [1.141, 4.42, 7.789], [4.697, 5.555, 5.829], [10.027, 6.477, 16.44], [9.113, 4.437, 13.688], [2.021, 5.082, 5.425], [1.091, 3.98, 6.223], [1.518, 7.277, 11.975], [8.069, 8.472, 15.489], [6.965, 6.523, 6.973], [9.117, 10.086, 9.819], [4.618, 4.083, 9.406], [0.992, 6.247, 9.562], [5.476, 10.496, 8.573], [6.894, 7.01, 11.62], [4.266, 1.364, 6.611], [8.49, 2.088, 6.98], [3.159, 6.142, 5.955], [2.283, 10.496, 5.639], [5.147, 10.232, 10.184], [0.723, 6.499, 15.418], [3.11, 9.722, 13.812], [4.232, 6.609, 11.8], [9.384, 10.019, 6.6], [2.674, 8.983, 6.153], [4.204, 9.258, 6.73], [2.622, 1.268, 6.623], [8.585, 3.684, 6.636], [8.774, 4.814, 7.817], [2.877, 6.382, 7.542], [2.924, 1.541, 9.54], [6.706, 0.15, 6.404], [2.934, 7.616, 5.271], [1.292, 8.655, 6.985], [7.991, 6.912, 9.29], [8.154, 0.487, 7.131], [1.854, 2.555, 6.045], [3.635, 0.319, 10.337], [3.218, 4.899, 9.577], [5.867, 0.256, 14.346], [5.401, 4.095, 10.817], [9.471, 7.399, 7.203], [5.127, 3.906, 12.425], [7.084, 4.106, 6.046], [4.637, 9.082, 16.148], [0.145, 4.109, 13.166], [6.051, 0.348, 11.437], [8.526, 9.393, 14.284], [10.009, 3.853, 5.79], [5.543, 4.683, 8.193], [1.002, 0.306, 12.675], [9.491, 6.725, 11.355], [8.172, 7.446, 10.781], [5.192, 8.645, 10.482], [1.897, 0.144, 14.101], [2.164, 1.002, 8.183], [5.43, 7.697, 11.794], [2.068, 5.464, 8.606], [0.748, 4.917, 11.88], [4.106, 2.575, 9.101], [5.493, 2.399, 12.857], [8.352, 6.4, 7.835], [6.032, 5.204, 6.719], [10.206, 9.215, 8.976], [9.354, 3.329, 22.084], [1.848, 10.19, 21.465], [10.128, 3.433, 17.948], [10.46, 6.253, 17.991], [4.948, 0.988, 17.204], [3.065, 5.173, 16.604], [3.291, 8.59, 21.914], [0.022, 8.592, 19.41], [7.457, 4.609, 20.089], [9.044, 1.844, 17.157], [9.933, 8.673, 23.729], [5.75, 3.661, 20.568], [1.879, 1.595, 23.39], [3.06, 1.553, 21.727], [2.51, 3.293, 15.619], [4.992, 5.69, 20.799], [6.056, 2.825, 16.706], [4.108, 3.372, 21.88], [8.666, 1.41, 21.88], [0.587, 0.108, 19.773], [2.934, 8.172, 19.948], [6.79, 4.746, 22.625], [5.898, 10.472, 20.828], [9.664, 0.167, 18.103], [9.745, 7.023, 21.843], [7.192, 7.736, 23.655], [5.916, 6.61, 22.704], [7.282, 1.144, 16.558], [9.859, 10.165, 21.589], [1.484, 3.545, 21.591], [1.96, 8.641, 23.544], [6.885, 1.946, 20.993], [2.111, 2.819, 17.59], [0.606, 6.916, 23.304], [1.702, 6.805, 21.605], [2.024, 1.757, 19.942], [3.748, 8.793, 17.999], [2.251, 5.09, 19.694], [1.872, 5.02, 23.613], [3.497, 1.622, 18.384], [10.003, 1.753, 20.203], [5.423, 8.388, 13.22], [8.679, 4.918, 18.495], [4.6, 1.494, 20.1], [8.699, 5.233, 21.845], [7.798, 6.93, 18.581], [0.903, 3.506, 19.526], [6.072, 4.915, 13.276], [8.733, 8.769, 18.407], [3.003, 5.166, 21.905], [0.491, 3.378, 23.285], [0.642, 10.066, 14.979], [8.362, 8.533, 22.25], [9.875, 1.413, 23.572], [9.73, 0.311, 13.812], [10.013, 4.974, 20.109], [4.392, 3.068, 15.667], [7.359, 10.326, 22.248], [1.352, 6.926, 19.441], [9.895, 5.204, 23.625], [9.561, 1.86, 15.161], [5.376, 8.381, 21.467], [7.402, 6.912, 21.267], [4.778, 6.84, 18.247], [3.921, 6.756, 22.965], [4.287, 0.014, 22.152], [2.232, 1.588, 14.714], [5.311, 9.312, 19.147], [6.094, 7.38, 19.703], [2.469, 10.363, 18.348], [4.884, 3.674, 18.549], [0.667, 10.263, 23.178], [9.756, 0.746, 10.701], [3.299, 7.096, 14.64], [10.344, 2.565, 12.696], [2.205, 7.552, 17.559], [5.994, 5.019, 16.538], [8.486, 2.792, 14.012], [7.248, 3.252, 15.122], [7.283, 9.202, 16.72], [7.687, 3.195, 17.937], [9.369, 8.001, 16.428], [4.557, 5.224, 17.562], [3.588, 4.184, 12.839], [0.596, 1.527, 11.438], [2.324, 6.646, 16.052], [7.123, 5.301, 14.881], [7.902, 1.386, 13.096], [7.626, 9.205, 19.993], [2.781, 6.023, 12.917], [1.328, 4.31, 14.251], [5.978, 10.418, 16.119], [4.267, 8.659, 14.444]]}, "structure_after_r2SCAN": {"cell_angstrom": [10.5, 10.5, 29.0], "elements": "O O Si Si Si O O O Si O O Si O O Si O Si O Si Si O O O O O Si O Si O O O O Si O Si Si O O Si O O O O Si O O O O O O Si O O Si O O O O O O Si O Si O Si Si O O O Si Si O O O O O O O Hf O O Hf O Hf O Hf Hf O Hf O Hf Hf O O Hf O O O Hf O O O O O O Hf O O Hf O O Hf O O Hf O Hf O Hf O Hf Hf Hf O Hf O Hf O O O Hf O O O O O O O O O Hf O O Hf O O O O O Al O O O O Al O Al Al Zr O O Zr O Al Al", "tags": "111000111001100110111010000111100000001000100111101011110011111010111000221111211121221112211211222122211221112111112111122122111212121122111112111111111111111111111", "positions_angstrom": [[7.259, 7.256, 14.7], [8.31, 9.068, 10.816], [0.614, 6.57, 11.066], [5.177, 0.056, 7.01], [10.236, 8.836, 7.396], [8.065, 0.122, 8.709], [9.046, 5.4, 15.966], [1.848, 2.329, 10.36], [6.195, 0.999, 12.807], [1.141, 4.42, 7.789], [4.697, 5.555, 5.829], [10.259, 6.466, 16.047], [9.038, 4.564, 13.413], [2.021, 5.082, 5.425], [1.091, 3.98, 6.223], [1.635, 7.528, 11.821], [8.176, 8.432, 15.191], [6.965, 6.523, 6.973], [9.109, 10.062, 9.822], [4.603, 4.058, 9.386], [1.001, 6.291, 9.527], [5.476, 10.496, 8.573], [6.913, 6.97, 11.561], [4.266, 1.364, 6.611], [8.49, 2.088, 6.98], [3.159, 6.142, 5.955], [2.283, 10.496, 5.639], [5.078, 10.19, 10.125], [0.998, 6.461, 15.039], [3.133, 9.994, 13.791], [4.281, 6.531, 11.583], [9.384, 10.019, 6.6], [2.674, 8.983, 6.153], [4.204, 9.258, 6.73], [2.622, 1.268, 6.623], [8.585, 3.684, 6.636], [8.774, 4.814, 7.817], [2.877, 6.382, 7.542], [2.948, 1.552, 9.504], [6.706, 0.15, 6.404], [2.934, 7.616, 5.271], [1.292, 8.655, 6.985], [8.037, 6.9, 9.295], [8.154, 0.487, 7.131], [1.854, 2.555, 6.045], [3.567, 0.281, 10.297], [3.195, 4.854, 9.556], [5.868, 0.181, 14.182], [5.276, 4.046, 10.843], [9.471, 7.399, 7.203], [5.008, 3.903, 12.458], [7.084, 4.106, 6.046], [4.854, 9.129, 15.947], [0.085, 4.204, 12.986], [5.966, 0.345, 11.326], [8.491, 9.333, 13.919], [10.009, 3.853, 5.79], [5.543, 4.683, 8.193], [1.153, 0.803, 12.698], [9.57, 6.861, 11.362], [8.2, 7.454, 10.773], [5.2, 8.586, 10.281], [1.828, 0.284, 14.134], [2.164, 1.002, 8.183], [5.441, 7.66, 11.602], [2.068, 5.464, 8.606], [0.908, 5.184, 11.961], [4.151, 2.542, 9.038], [5.318, 2.36, 12.827], [8.352, 6.4, 7.835], [6.032, 5.204, 6.719], [10.206, 9.215, 8.976], [9.589, 3.386, 21.732], [2.083, 10.246, 21.113], [10.34, 3.449, 17.577], [10.705, 6.278, 17.596], [5.332, 0.93, 17.138], [3.319, 5.26, 16.22], [3.526, 8.647, 21.561], [0.268, 8.645, 19.072], [7.694, 4.65, 19.724], [9.317, 1.854, 16.732], [10.168, 8.73, 23.376], [5.995, 3.71, 20.27], [2.114, 1.652, 23.038], [3.295, 1.61, 21.375], [2.588, 3.386, 15.422], [5.241, 5.758, 20.47], [6.309, 2.779, 16.458], [4.343, 3.428, 21.527], [8.9, 1.467, 21.527], [0.842, 0.169, 19.404], [3.142, 8.23, 19.624], [7.024, 4.802, 22.272], [6.126, 10.524, 20.474], [9.904, 0.212, 17.732], [9.98, 7.08, 21.49], [7.426, 7.793, 23.303], [6.151, 6.666, 22.351], [7.552, 1.129, 16.183], [10.094, 10.221, 21.236], [1.718, 3.602, 21.238], [2.195, 8.698, 23.191], [7.116, 1.998, 20.644], [2.302, 3.086, 17.425], [0.84, 6.973, 22.951], [1.937, 6.862, 21.253], [2.275, 1.827, 19.592], [3.929, 8.902, 17.753], [2.496, 5.17, 19.365], [2.106, 5.077, 23.261], [3.744, 1.784, 18.002], [10.257, 1.804, 19.856], [5.374, 8.5, 12.919], [8.906, 4.933, 18.137], [4.804, 1.528, 19.753], [8.934, 5.29, 21.492], [8.045, 6.952, 18.229], [1.136, 3.558, 19.175], [6.013, 4.928, 13.176], [8.994, 8.786, 18.073], [3.237, 5.223, 21.552], [0.726, 3.435, 22.932], [0.51, 9.931, 14.585], [8.596, 8.59, 21.898], [10.11, 1.47, 23.219], [9.68, 0.23, 13.346], [10.249, 5.071, 19.733], [4.406, 2.821, 15.786], [7.593, 10.383, 21.895], [1.546, 6.96, 19.12], [10.13, 5.26, 23.272], [9.62, 1.811, 14.656], [5.61, 8.438, 21.114], [7.64, 6.971, 20.917], [4.983, 6.862, 17.926], [4.156, 6.813, 22.613], [4.522, 0.071, 21.799], [2.063, 1.491, 15.174], [5.556, 9.316, 18.83], [6.324, 7.406, 19.349], [2.682, 10.482, 18.005], [5.093, 3.729, 18.313], [0.902, 10.32, 22.825], [9.844, 0.57, 10.858], [3.449, 7.347, 14.404], [10.106, 2.848, 12.182], [2.395, 7.644, 17.27], [6.191, 4.943, 16.296], [8.525, 2.8, 13.604], [7.312, 3.219, 14.766], [7.516, 9.196, 16.47], [7.948, 3.161, 17.6], [9.556, 7.963, 15.992], [4.751, 5.235, 17.288], [3.515, 4.274, 13.053], [0.618, 1.7, 11.314], [2.553, 6.761, 15.797], [7.267, 5.303, 14.627], [7.815, 1.392, 12.791], [7.889, 9.258, 19.623], [2.853, 6.249, 12.816], [1.054, 3.965, 14.214], [6.217, 10.4, 15.969], [4.423, 8.982, 14.237]]}, "run_times": ["melt and quench of 2 cells with the learned potential PET-MAD, 64 runs (165 atoms): 2,112 to 6,407 s each on 4 vCPUs (AMD EPYC, Intel Xeon).", "r²SCAN relaxation, 128 runs (165 atoms): 99 to 1,020 s each on 16 vCPUs (AMD EPYC, Intel Xeon).", "HSE06 single point, 3 runs (165 atoms): 383 to 416 s each on 16 vCPUs (AMD EPYC)."]}